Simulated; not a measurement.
{"formula": "CaPtSbO6", "space_group": "P-31c", "property": "magnetocrystalline anisotropy and orbital moments", "method": {"name": "r²SCAN with spin–orbit coupling, by second variation with a local stand-in for r²SCAN's exchange–correlation kernel in the spins' response", "program": "dft", "known_error": "On 20 ferromagnetic metals in our tests, given their measured structures and orders, it had the measured easy direction for 15 and the anisotropy constant within a factor of two for 10, but another order can reverse its sign."}, "notes": ["These values belong to the calculated collinear order, which may well not be the real one, and another order would have others.", "The finest k-mesh has 1,568 points, with 134 empty bands and a smearing of 0.1 eV.", "The remaining notes are on the crystal's structure and ground state.", "Without a U, r²SCAN can turn an insulating oxide or halide with moments into a metal.", "r²SCAN can give a metal moments that are too large, or that the real one lacks, and can choose the wrong order."], "caution": "The crystal's structure or ground state is in some doubt; see the notes after the results.", "values": {"anisotropy_constant_MJ_per_m3": null}, "structure": {"cell": {"a": 5.244, "c": 9.932}, "sites": [["Ca", "2b", 0, 0, 0], ["Pt", "2c", "1/3", "2/3", 0.25], ["Sb", "2d", "2/3", "1/3", 0.25], ["O", "12i", 0.0025, 0.3634, 0.1423]], "relaxed_in": "r²SCAN", "starting_structure": "a calculated one from the Alexandria database"}, "ground_state": {"method": "r²SCAN", "program": "dft", "energy_above_hull_meV_per_atom": 59, "magnetic_order": "ferromagnetic"}, "notes_on_the_results": {"notes": ["None of the figures below is given as a value, since it is an oxide or a halide that comes out as a metal, which is often false and then spoils the anisotropy.", "Spin–orbit coupling is added to the collinear state by second variation. In r²SCAN the spin moments within atomic spheres are Pt 0.28, O 0.10 μB. The net spin moment gives μ₀M = 0.10 T.", "The spins come out lying in the plane at right angles to c. Along c they cost 6.13 meV per magnetic atom more, so K = −8.30 MJ/m³, to within about 1.03 from the k-points and their smearing.", "Orbital moments within atomic spheres, in second variation, with the spins along c and then along [1 −1 0], and positive where parallel to the atom's spin: Pt 0.072 and 0.169; O 0.004 and 0.010 μB.", "The remaining notes are on the crystal's structure and ground state.", "The Pt ions lie on a symmetry axis and, by a rough count from the net moment, may have their d level partly filled. Uniform strains that split it led to no clearly lower state, but no run started from a Jahn–Teller distortion that alternates from ion to ion. So r²SCAN could have missed a gap that needs such a distortion, or an order of the orbitals or charges.", "Spin–orbit coupling takes the ground state's density of states at the Fermi level from 0.49 to 0.60 per eV per atom."]}, "run_times": {"this_property": ["r²SCAN single point with force-theorem magnetic anisotropy, 2 runs (18 atoms, 196 k-points, spin-polarised): 41 s and 2.0 min (1,568-point k-mesh for the non-self-consistent bands) on 16 vCPUs (AMD EPYC).", "pymatgen, Ewald sums of magnetic dipoles: 2 s on 4 vCPUs (AMD EPYC).", "Together these used 43 vCPU-minutes."]}}